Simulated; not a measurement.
{"formula": "SiC", "space_group": "R3m", "property": "infrared spectrum", "method": {"name": "r²SCAN, from the harmonic vibrations at Γ and the Born charges", "program": "dft", "known_error": "In our tests of r²SCAN on 200 measured infrared and Raman lines of 41 crystals, half of the frequencies were within 1.6% and nine in ten within 7%, soft ones worst, but no intensity was compared with a measurement."}, "notes": ["By symmetry, the optical modes are 37A1 + 37E, seen in both Raman and infrared spectra.", "Only a few kinds of bond are examined in naming a mode's motion, so it may also stretch others.", "The lines are at their harmonic, transverse frequencies. Stability away from Γ wasn't calculated. Intensities are areas, averaged over directions and for a mole of the formula as it's written. A relative one has the largest as 100. Brackets give the direction of the field that is absorbed. Only the main shares of the kinetic energy are given.", "The remaining notes are on the crystal's structure and ground state.", "The gap in r²SCAN is typically 20 to 30% too narrow, by our tests."], "values": {"infrared_active_lines": 74, "strongest_line_cm-1": 800, "its_intensity_km_per_mol": 1641, "total_intensity_km_per_mol": 2584, "highest_polar_longitudinal_frequency_cm-1": 978, "lines": [{"frequency_cm-1": 51, "symmetry": "E (⊥ c)", "relative_intensity": 0, "raman_active": true, "kinetic_energy": "Si 70%, C 30%"}, {"frequency_cm-1": 51, "symmetry": "E (⊥ c)", "relative_intensity": 0, "raman_active": true, "kinetic_energy": "Si 70%, C 30%"}, {"frequency_cm-1": 93, "symmetry": "A1 (∥ c)", "relative_intensity": 0, "raman_active": true, "kinetic_energy": "Si 70%, C 30%"}, {"frequency_cm-1": 93, "symmetry": "A1 (∥ c)", "relative_intensity": 0, "raman_active": true, "kinetic_energy": "Si 70%, C 30%"}, {"frequency_cm-1": 99, "symmetry": "E (⊥ c)", "relative_intensity": 0, "raman_active": true, "kinetic_energy": "Si 71%, C 29%"}, {"frequency_cm-1": 99, "symmetry": "E (⊥ c)", "relative_intensity": 0, "raman_active": true, "kinetic_energy": "Si 71%, C 29%"}, {"frequency_cm-1": 141, "symmetry": "E (⊥ c)", "relative_intensity": 0, "raman_active": true, "kinetic_energy": "Si 71%, C 29%"}, {"frequency_cm-1": 144, "symmetry": "E (⊥ c)", "relative_intensity": 0, "raman_active": true, "kinetic_energy": "Si 71%, C 29%"}, {"frequency_cm-1": 179, "symmetry": "E (⊥ c)", "relative_intensity": 0, "raman_active": true, "kinetic_energy": "Si 72%, C 28%"}, {"frequency_cm-1": 180, "symmetry": "E (⊥ c)", "relative_intensity": 0, "raman_active": true, "kinetic_energy": "Si 72%, C 28%"}, {"frequency_cm-1": 184, "symmetry": "A1 (∥ c)", "relative_intensity": 0, "raman_active": true, "kinetic_energy": "Si 71%, C 29%"}, {"frequency_cm-1": 184, "symmetry": "A1 (∥ c)", "relative_intensity": 0, "raman_active": true, "kinetic_energy": "Si 71%, C 29%"}, {"frequency_cm-1": 210, "symmetry": "E (⊥ c)", "relative_intensity": 0, "raman_active": true, "kinetic_energy": "Si 73%, C 27%"}, {"frequency_cm-1": 211, "symmetry": "E (⊥ c)", "relative_intensity": 0, "raman_active": true, "kinetic_energy": "Si 73%, C 27%"}, {"frequency_cm-1": 234, "symmetry": "E (⊥ c)", "relative_intensity": 0, "raman_active": true, "kinetic_energy": "Si 74%, C 26%"}, {"frequency_cm-1": 236, "symmetry": "E (⊥ c)", "relative_intensity": 0, "raman_active": true, "kinetic_energy": "Si 74%, C 26%"}, {"frequency_cm-1": 253, "symmetry": "E (⊥ c)", "relative_intensity": 0, "raman_active": true, "kinetic_energy": "Si 74%, C 26%"}, {"frequency_cm-1": 254, "symmetry": "E (⊥ c)", "relative_intensity": 0, "raman_active": true, "kinetic_energy": "Si 74%, C 26%"}, {"frequency_cm-1": 265, "symmetry": "E (⊥ c)", "relative_intensity": 0, "raman_active": true, "kinetic_energy": "Si 75%, C 25%"}, {"frequency_cm-1": 265, "symmetry": "E (⊥ c)", "relative_intensity": 0, "raman_active": true, "kinetic_energy": "Si 75%, C 25%"}, {"frequency_cm-1": 270, "symmetry": "A1 (∥ c)", "relative_intensity": 0, "raman_active": true, "kinetic_energy": "Si 72%, C 28%"}, {"frequency_cm-1": 271, "symmetry": "E (⊥ c)", "relative_intensity": 0, "raman_active": true, "kinetic_energy": "Si 75%, C 25%"}, {"frequency_cm-1": 271, "symmetry": "E (⊥ c)", "relative_intensity": 0, "raman_active": true, "kinetic_energy": "Si 75%, C 25%"}, {"frequency_cm-1": 272, "symmetry": "A1 (∥ c)", "relative_intensity": 0, "raman_active": true, "kinetic_energy": "Si 72%, C 28%"}, {"frequency_cm-1": 352, "symmetry": "A1 (∥ c)", "relative_intensity": 0, "raman_active": true, "kinetic_energy": "Si 74%, C 26%"}, {"frequency_cm-1": 353, "symmetry": "A1 (∥ c)", "relative_intensity": 0, "raman_active": true, "kinetic_energy": "Si 74%, C 26%"}, {"frequency_cm-1": 427, "symmetry": "A1 (∥ c)", "relative_intensity": 0, "raman_active": true, "kinetic_energy": "Si 76%, C 24%"}, {"frequency_cm-1": 427, "symmetry": "A1 (∥ c)", "relative_intensity": 0, "raman_active": true, "kinetic_energy": "Si 76%, C 24%"}, {"frequency_cm-1": 491, "symmetry": "A1 (∥ c)", "relative_intensity": 0, "raman_active": true, "kinetic_energy": "Si 81%, C 19%"}, {"frequency_cm-1": 494, "symmetry": "A1 (∥ c)", "relative_intensity": 0, "raman_active": true, "kinetic_energy": "Si 80%, C 20%"}, {"frequency_cm-1": 548, "symmetry": "A1 (∥ c)", "relative_intensity": 0, "raman_active": true, "kinetic_energy": "Si 86%"}, {"frequency_cm-1": 549, "symmetry": "A1 (∥ c)", "relative_intensity": 0, "raman_active": true, "kinetic_energy": "Si 86%"}, {"frequency_cm-1": 590, "symmetry": "A1 (∥ c)", "relative_intensity": 0, "raman_active": true, "kinetic_energy": "Si 93%"}, {"frequency_cm-1": 590, "symmetry": "A1 (∥ c)", "relative_intensity": 0, "raman_active": true, "kinetic_energy": "Si 93%"}, {"frequency_cm-1": 613, "symmetry": "A1 (∥ c)", "relative_intensity": 0, "raman_active": true, "kinetic_energy": "Si 99%"}, {"frequency_cm-1": 614, "symmetry": "A1 (∥ c)", "relative_intensity": 0, "raman_active": true, "kinetic_energy": "Si 99%"}, {"frequency_cm-1": 769, "symmetry": "E (⊥ c)", "relative_intensity": 0, "raman_active": true, "kinetic_energy": "C 74%, Si 26%", "motion": "stretches Si–C"}, {"frequency_cm-1": 769, "symmetry": "E (⊥ c)", "relative_intensity": 0, "raman_active": true, "kinetic_energy": "C 74%, Si 26%", "motion": "stretches Si–C"}, {"frequency_cm-1": 770, "symmetry": "E (⊥ c)", "relative_intensity": 0, "raman_active": true, "kinetic_energy": "C 74%, Si 26%", "motion": "stretches Si–C"}, {"frequency_cm-1": 770, "symmetry": "E (⊥ c)", "relative_intensity": 0, "raman_active": true, "kinetic_energy": "C 74%, Si 26%", "motion": "stretches Si–C"}, {"frequency_cm-1": 772, "symmetry": "E (⊥ c)", "relative_intensity": 0, "raman_active": true, "kinetic_energy": "C 74%, Si 26%", "motion": "stretches Si–C"}, {"frequency_cm-1": 772, "symmetry": "E (⊥ c)", "relative_intensity": 0, "raman_active": true, "kinetic_energy": "C 74%, Si 26%", "motion": "stretches Si–C"}, {"frequency_cm-1": 779, "symmetry": "E (⊥ c)", "relative_intensity": 0, "raman_active": true, "kinetic_energy": "C 74%, Si 26%", "motion": "stretches Si–C"}, {"frequency_cm-1": 781, "symmetry": "E (⊥ c)", "relative_intensity": 0, "raman_active": true, "kinetic_energy": "C 74%, Si 26%", "motion": "stretches Si–C"}, {"frequency_cm-1": 783, "symmetry": "E (⊥ c)", "relative_intensity": 0, "raman_active": true, "kinetic_energy": "C 73%, Si 27%", "motion": "stretches Si–C"}, {"frequency_cm-1": 784, "symmetry": "E (⊥ c)", "relative_intensity": 0, "raman_active": true, "kinetic_energy": "C 73%, Si 27%", "motion": "stretches Si–C"}, {"frequency_cm-1": 788, "symmetry": "E (⊥ c)", "relative_intensity": 0, "raman_active": true, "kinetic_energy": "C 72%, Si 28%", "motion": "stretches Si–C"}, {"frequency_cm-1": 788, "symmetry": "E (⊥ c)", "relative_intensity": 0, "raman_active": true, "kinetic_energy": "C 72%, Si 28%", "motion": "stretches Si–C"}, {"frequency_cm-1": 790, "symmetry": "A1 (∥ c)", "relative_intensity": 54, "raman_active": true, "kinetic_energy": "C 70%, Si 30%", "motion": "stretches Si–C"}, {"frequency_cm-1": 792, "symmetry": "E (⊥ c)", "relative_intensity": 0, "raman_active": true, "kinetic_energy": "C 71%, Si 29%", "motion": "stretches Si–C"}, {"frequency_cm-1": 793, "symmetry": "E (⊥ c)", "relative_intensity": 0, "raman_active": true, "kinetic_energy": "C 72%, Si 28%", "motion": "stretches Si–C"}, {"frequency_cm-1": 796, "symmetry": "E (⊥ c)", "relative_intensity": 0, "raman_active": true, "kinetic_energy": "C 71%, Si 29%", "motion": "stretches Si–C"}, {"frequency_cm-1": 796, "symmetry": "E (⊥ c)", "relative_intensity": 0, "raman_active": true, "kinetic_energy": "C 71%, Si 29%", "motion": "stretches Si–C"}, {"frequency_cm-1": 799, "symmetry": "E (⊥ c)", "relative_intensity": 0, "raman_active": true, "kinetic_energy": "C 70%, Si 30%", "motion": "stretches Si–C"}, {"frequency_cm-1": 799, "symmetry": "E (⊥ c)", "relative_intensity": 3, "raman_active": true, "kinetic_energy": "C 70%, Si 30%", "motion": "stretches Si–C"}, {"frequency_cm-1": 800, "symmetry": "E (⊥ c)", "relative_intensity": 100, "raman_active": true, "kinetic_energy": "C 70%, Si 30%", "motion": "stretches Si–C"}, {"frequency_cm-1": 846, "symmetry": "A1 (∥ c)", "relative_intensity": 0, "raman_active": true, "kinetic_energy": "C 99%", "motion": "stretches Si–C"}, {"frequency_cm-1": 846, "symmetry": "A1 (∥ c)", "relative_intensity": 0, "raman_active": true, "kinetic_energy": "C 99%", "motion": "stretches Si–C"}, {"frequency_cm-1": 859, "symmetry": "A1 (∥ c)", "relative_intensity": 0, "raman_active": true, "kinetic_energy": "C 93%", "motion": "stretches Si–C"}, {"frequency_cm-1": 859, "symmetry": "A1 (∥ c)", "relative_intensity": 0, "raman_active": true, "kinetic_energy": "C 93%", "motion": "stretches Si–C"}, {"frequency_cm-1": 878, "symmetry": "A1 (∥ c)", "relative_intensity": 0, "raman_active": true, "kinetic_energy": "C 86%", "motion": "stretches Si–C"}, {"frequency_cm-1": 879, "symmetry": "A1 (∥ c)", "relative_intensity": 0, "raman_active": true, "kinetic_energy": "C 86%", "motion": "stretches Si–C"}, {"frequency_cm-1": 900, "symmetry": "A1 (∥ c)", "relative_intensity": 0, "raman_active": true, "kinetic_energy": "C 80%, Si 20%", "motion": "stretches Si–C"}, {"frequency_cm-1": 902, "symmetry": "A1 (∥ c)", "relative_intensity": 0, "raman_active": true, "kinetic_energy": "C 80%, Si 20%", "motion": "stretches Si–C"}, {"frequency_cm-1": 921, "symmetry": "A1 (∥ c)", "relative_intensity": 0, "raman_active": true, "kinetic_energy": "C 76%, Si 24%", "motion": "stretches Si–C"}, {"frequency_cm-1": 922, "symmetry": "A1 (∥ c)", "relative_intensity": 0, "raman_active": true, "kinetic_energy": "C 76%, Si 24%", "motion": "stretches Si–C"}, {"frequency_cm-1": 939, "symmetry": "A1 (∥ c)", "relative_intensity": 0, "raman_active": true, "kinetic_energy": "C 74%, Si 26%", "motion": "stretches Si–C"}, {"frequency_cm-1": 940, "symmetry": "A1 (∥ c)", "relative_intensity": 0, "raman_active": true, "kinetic_energy": "C 74%, Si 26%", "motion": "stretches Si–C"}, {"frequency_cm-1": 952, "symmetry": "A1 (∥ c)", "relative_intensity": 0, "raman_active": true, "kinetic_energy": "C 72%, Si 28%", "motion": "stretches Si–C"}, {"frequency_cm-1": 957, "symmetry": "A1 (∥ c)", "relative_intensity": 0, "raman_active": true, "kinetic_energy": "C 72%, Si 28%", "motion": "stretches Si–C"}, {"frequency_cm-1": 964, "symmetry": "A1 (∥ c)", "relative_intensity": 0, "raman_active": true, "kinetic_energy": "C 71%, Si 29%", "motion": "stretches Si–C"}, {"frequency_cm-1": 965, "symmetry": "A1 (∥ c)", "relative_intensity": 0, "raman_active": true, "kinetic_energy": "C 71%, Si 29%", "motion": "stretches Si–C"}, {"frequency_cm-1": 971, "symmetry": "A1 (∥ c)", "relative_intensity": 0, "raman_active": true, "kinetic_energy": "C 70%, Si 30%", "motion": "stretches Si–C"}, {"frequency_cm-1": 971, "symmetry": "A1 (∥ c)", "relative_intensity": 0, "raman_active": true, "kinetic_energy": "C 70%, Si 30%", "motion": "stretches Si–C"}]}, "measured": ["Measured on SiC (phase not stated): zone-centre LO phonon 960 cm⁻¹ (single crystal, infrared Lorentz oscillator parameter).", "Measured on SiC (cubic, F-43m): zone-centre LO phonon 972 cm⁻¹.", "Measured on SiC (phase not stated): zone-centre LO phonon 970 cm⁻¹ (infrared lattice spectrum)."], "structure": {"cell": {"a": 3.079, "c": 143.503}, "sites": [["Si", "3a", 0, 0, 0], ["Si", "3a", 0, 0, 0.0351], ["Si", "3a", 0, 0, 0.0877], ["Si", "3a", 0, 0, 0.1404], ["Si", "3a", 0, 0, 0.193], ["Si", "3a", 0, 0, 0.2456], ["Si", "3a", 0, 0, 0.2983], ["Si", "3a", 0, 0, 0.3509], ["Si", "3a", 0, 0, 0.4035], ["Si", "3a", 0, 0, 0.4386], ["Si", "3a", 0, 0, 0.5088], ["Si", "3a", 0, 0, 0.5439], ["Si", "3a", 0, 0, 0.614], ["Si", "3a", 0, 0, 0.6491], ["Si", "3a", 0, 0, 0.7193], ["Si", "3a", 0, 0, 0.7895], ["Si", "3a", 0, 0, 0.8246], ["Si", "3a", 0, 0, 0.8947], ["Si", "3a", 0, 0, 0.9298], ["C", "3a", 0, 0, 0.0132], ["C", "3a", 0, 0, 0.0483], ["C", "3a", 0, 0, 0.1009], ["C", "3a", 0, 0, 0.1535], ["C", "3a", 0, 0, 0.2062], ["C", "3a", 0, 0, 0.2588], ["C", "3a", 0, 0, 0.3115], ["C", "3a", 0, 0, 0.3641], ["C", "3a", 0, 0, 0.4167], ["C", "3a", 0, 0, 0.4518], ["C", "3a", 0, 0, 0.5219], ["C", "3a", 0, 0, 0.557], ["C", "3a", 0, 0, 0.6272], ["C", "3a", 0, 0, 0.6623], ["C", "3a", 0, 0, 0.7325], ["C", "3a", 0, 0, 0.8026], ["C", "3a", 0, 0, 0.8377], ["C", "3a", 0, 0, 0.9079], ["C", "3a", 0, 0, 0.943]], "relaxed_in": "r²SCAN", "starting_structure": "a calculated one from the Materials Project"}, "ground_state": {"method": "r²SCAN", "program": "dft", "energy_above_hull_meV_per_atom": 0, "magnetic_order": "none"}, "notes_on_the_results": {"notes": ["The Born charges, as means over directions and each element's atoms, are 2.73 for Si and −2.73 for C."]}, "run_times": {"this_property": ["r²SCAN DFPT Γ-point phonons, permittivity and Born charges with their ground state (38 atoms, 64 k-points, further k-points of its own for the field's response): 4.1 min on 16 vCPUs (Intel Xeon)."]}}